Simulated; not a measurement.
{"defect": "a vacancy of O", "passivant": "2 F", "place": "0.1 Å into the amorphous Al₂O₃ from interface 1, amorphous ZrO₂ under amorphous Al₂O₃", "stack": "amorphous ZrO₂ on amorphous Al₂O₃", "series": ["the passivants of one O vacancy (at O221, a vacancy of O) in a stack of amorphous ZrO₂ on amorphous Al₂O₃, by the passivant", "2 F, at the vacancy that O221 leaves in a stack of amorphous HfO₂ on amorphous Al₂O₃, and in stacks made from the same glass, by the share of Zr among Hf and Zr"], "model": "The clean cell has 250 atoms and is 11.0 × 11.0 Å in the plane. It repeats 12 Å of amorphous ZrO₂ and 11 Å of amorphous Al₂O₃, with no vacuum. The periodic stack has 12 Å of amorphous ZrO₂ and 11 Å of amorphous Al₂O₃, with two abrupt interfaces and no hydrogen. Both glasses were melted and quenched together, with walls to keep their cations from mixing, on the learned potential NEP89, and then annealed on the learned potential PET-MAD, while a restraint kept the layers from polarising along the normal. This one was chosen from 8 that r²SCAN relaxed, by their energies, gaps, built-in fields and odd coordinations. It was made with Hf, of which Zr then replaced all. r²SCAN aged it by keeping whichever of 294 local disturbances lowered it, and relaxed its atoms and its period at a fixed area. The glass rearranged a little on that replacement, with atoms moving by up to 1.3 Å. It is one model of many possible local structures.", "method": "Plane-wave PAW DFT in our DFT code, with waves that fade out about a cutoff of 510 eV and end at 561, the one k-point (¼, ¼, ¼) and 0.01 eV of Gaussian smearing. The meta-GGA r²SCAN and the screened hybrid HSE06 each relaxed all the atoms, at a fixed lattice. The learned potential PET-MAD, which knows no charge, relaxed 36 starts of the bare defect and 60 with the passivant, and proposed their forms. Rough neutral single points, and then the relaxed states' orbitals, suggested which charges could be stable with the Fermi level between about -0.3 and 5.4 eV on HSE06's scale below. No charge past ±4 was tried, nor past ±2 in a cell that differs from the clean one only by an O atom or an added H. r²SCAN relaxed the likeliest forms, and any that were built by rule, with the charge +2, +1, 0, −1 or −2 when bare and +2, +1 or 0 with the passivant. In each charge that the bare defect or the passivated one held, it also relaxed any new form among the lowest two that another learned potential found from those forms and 32 or more distortions. For the bare and the passivated defect that search had two rounds, whose starts and forms are counted together, repeats included. The second had more and other distortions, and handed up to twice as many forms to r²SCAN. HSE06 relaxed the lowest of them, and further starts. Each charge's lowest state was then solved again with a free spin and a search for lower electronic states. A charge counts only if it stays at the defect, and its periodic images are removed by this study's own solution of Komsa and Pasquarello's model for layered dielectrics. The single points are only of the charges that HSE06 holds. So small a cell can't show a shallow level. A layer's band edges are calculated apart, in the same functional on a k-mesh, and lined up by the potential at its inner atoms. They are the bulk material's, and lack a thin layer's confinement, though a monolayer's are those of the lone sheet. A crystal's have r²SCAN's shift from spin–orbit coupling, which nothing else has, and a glass's lie in the tails of its bands. No energy has vibrations or temperature.", "known_errors": "Against 10 measured activation energies of H₂'s reaction with dangling bonds and of the H's loss, with zero-point terms, HSE06 was 0.35 eV off on average (16% of their size). That missed our marks, but beat predicting no change between like cases. The others' mean misses were: HISS 0.36 eV (17%), r²SCAN 0.39 eV (18%). At the Si and Ge of a channel, its barriers counted from H₂ in the gas were on average 0.33 eV too low (21%), and its energies to free an H atom 0.48 eV too high (18%). Some of the measured barriers count from H₂ dissolved in the oxide, which could move that first error by 0.1 eV (6%) either way. Those are all in Si, SiGe, SiC or SiO₂, and no other material's, passivant's or step's energy was checked. r²SCAN's anharmonic X–H stretches were on average 2.6% from 12 measured ones, some of them on free surfaces. That failed our check, as it did no better between like cases than predicting no change. Against 10 measured levels of dangling bonds at Si and SiC under SiO₂, HSE06 was 0.58 eV off on average (28% of the gap). That failed our check, as it did no better between like cases than predicting no change. On Si its +1/0 levels were on average 0.31 eV too low (28%), and its 0/−1 levels 0.13 eV too high (12%). On SiC those of a C adatom over a second-layer C, which may not be the measured centre, were 2.01 eV too high (62%). Against 46 measured levels of main-group defects in bulk crystals, placed in the middle of such stacks' channels, HSE06 gave a value for 43, and was 0.13 eV off on average (7% of the gap). That missed our marks, but beat predicting no change between like cases. Against 24 measured levels of transition metals placed likewise, HSE06 was 0.18 eV off on average (13% of the gap). That passed our check. Against 9 measured levels in insulators, which are less surely assigned, HSE06 gave a value for 7, and was 0.54 eV off on average (8% of the insulator's calculated gap), mostly too low. That missed our marks, but beat predicting no change between like cases. Against 36 measured valence offsets at insulators, HSE06 was 0.73 eV off on average (36% of their size), mostly too low. That missed our marks, but beat predicting no change between like cases. HSE06's isotropic hyperfine couplings were a median of 22% from 9 measured ones. That missed our marks, but beat predicting no change between like cases. A 4×4 k-mesh moved r²SCAN's formation energies of seven defects by up to 0.03 eV (about 1%) in a stack on Si that is 12 Å wide, and a Si vacancy's by 0.18 eV (about 5%) in one of 11 Å. The search for forms had one round unless the method says two, and it can miss a lower one, above all in a glass. After one round, a harder search put some charge over 0.1 eV lower in r²SCAN in 18 of 70 random defects, by 0.55 eV on average (19% of those formation energies) and up to 1.3. After two, a third round did so in 8 of 50 others, by 0.47 eV on average (23% of those formation energies) and up to 1.0. A state with fewer than two unpaired electrons had our DFT code's light search for lower electronic states, and its standard one lowered none of 180 such states. In 139 defects, VASP's r²SCAN levels on the same structures differed by 0.02 eV on average (0.8% of the first layer's HSE06 gap). In 73 cases drawn at random, a wider search from another seed found a passivated form over 0.1 eV lower in r²SCAN for 21, by up to 3.44 eV (74% of its binding energy). In 69 cases, VASP's r²SCAN binding energy on the same structures differed by 0.03 eV on average (0.5%).", "notes": ["Where a charge has rebonded, that goes into its binding and reaction energies too.", "Bare: In HSE06's charge +2 and +1 every held start rebonded, so that the defect left the site at which it was made, or spread into the glass. A level to a charge that stayed includes that rearrangement, which needn't be undone when the carrier returns.", "Bare: In r²SCAN charge 0 lies 0.98 eV lower, by its relaxation alone, once the defect has moved to a site nearby, which isn't counted here.", "Bare: In charge −2 the atoms ended in different forms in HSE06 and r²SCAN, so part of their difference is one of structure.", "Bare: No vacancy was annealed. An ionic glass can close up around an ionised one, so charge +2 may reach lower forms, which would raise its levels. In two bulk cells of amorphous IGZO, anneals gained 0.5 to 0.9 eV, though much of that may have been the glass's own ageing.", "Bare: A level within about 1 eV of an edge of amorphous Al₂O₃ may be that of a carrier which the glass traps by itself, beside the defect.", "Bare: At a level outside the gap of amorphous ZrO₂, one of the two charges would in time give its carrier to those bands. It stays at the defect here, since this thin cell's gap is wider or its own atoms hold it.", "With the passivant: In r²SCAN charge +2 lies 0.71 eV lower, by its relaxation alone, once the defect has moved to a site nearby, which isn't counted here.", "With the passivant: In HSE06 these atoms have left their sites in the clean stack, by up to 2.9 Å: in charge +2 and +1, O179. The energies and levels of such a charge include that rearrangement.", "With the passivant: In charge +1 the atoms ended in different forms in HSE06 and r²SCAN, so part of their difference is one of structure.", "With the passivant: In HSE06's charge +2 the stack's own anions have bonded to each other (O179–O226), which takes two holes. A level that makes such a bond may be the stack's own, and the search reaches it beside only some defects.", "With the passivant: A level within about 1 eV of an edge of amorphous ZrO₂ may be that of a carrier which the glass traps by itself, beside the defect.", "With the passivant: In charge +2 it lies 1.0 Å into the amorphous ZrO₂ from interface 1, amorphous ZrO₂ under amorphous Al₂O₃.", "With the passivant: In charge +1 it lies 1.0 Å into the amorphous ZrO₂ from interface 1, amorphous ZrO₂ under amorphous Al₂O₃.", "With the passivant: In charge 0 it lies 0.9 Å into the amorphous ZrO₂ from interface 1, amorphous ZrO₂ under amorphous Al₂O₃."], "conventions": "Edges, levels and orbitals count from each functional's own valence edge of amorphous ZrO₂, where that layer comes nearest to the bare defect. A built-in field makes that edge vary with depth, which moves any energy that changes the charge. A binding energy is what it takes to remove the passivant, and a reaction energy is negative where passivation gives energy off. An energy at an edge or at mid-gap has the Fermi level there in amorphous ZrO₂, and each defect in its lowest held charge. Atoms keep their numbers in the clean stack, added ones follow those, and z runs across the layers. Each near atom is at its periodic image nearest the defect, so a bond may cross the cell's edge. An IAO charge is an atom's charge in our DFT code's intrinsic atomic orbitals.", "band_edges_eV": {"HSE06": {"amorphous ZrO₂": {"valence": 0.0, "conduction": 5.06}, "amorphous Al₂O₃": {"valence": -0.05, "conduction": 5.39}}, "HISS": {"amorphous ZrO₂": {"valence": 0.0, "conduction": 5.85}, "amorphous Al₂O₃": {"valence": -0.12, "conduction": 6.39}}, "TASK": {"amorphous ZrO₂": {"valence": 0.0, "conduction": 4.67}, "amorphous Al₂O₃": {"valence": 0.03, "conduction": 6.14}}, "r²SCAN": {"amorphous ZrO₂": {"valence": 0.0, "conduction": 3.99}, "amorphous Al₂O₃": {"valence": 0.04, "conduction": 4.41}}}, "binding_energy_eV": {"against 2 free F atoms": {"with both in charge +2": {"HSE06": 4.05, "HISS": 4.0, "r²SCAN": 4.63}, "with both in charge +1": {"HSE06": 7.57, "HISS": 7.71, "r²SCAN": 8.28}, "with both in charge 0": {"HSE06": 12.21, "HISS": 12.74, "r²SCAN": 12.87}, "at the valence edge": {"HSE06": 4.05, "HISS": 4.0, "r²SCAN": 4.63}, "at mid-gap": {"HSE06": 7.33, "HISS": 7.3, "r²SCAN": 8.45}, "at the conduction edge": {"HSE06": 11.53, "HISS": 11.84, "r²SCAN": 12.1}}}, "reaction_energy_at_mid-gap_eV": {"exchanging atoms with F₂ molecules": {"HSE06": -5.78, "HISS": -6.0, "r²SCAN": -6.74}, "from 2 HF, giving off H₂": {"HSE06": 0.03, "HISS": 0.08, "r²SCAN": -1.11}}, "effect on the gap of amorphous ZrO₂": {"bare, it has a deep level in the gap, with a charge that has rebonded; with the passivant, it has a deep level in the gap": ["HSE06", "HISS", "TASK", "r²SCAN"]}, "lowest_held_charges_as_the_Fermi_level_rises_through_that_gap": {"bare": {"HSE06": ["+2", "+1", "−1"], "HISS": ["+2", "+1", "−1", "−2"], "TASK": ["+2", "+1"], "r²SCAN": ["+2", "+1"]}, "passivated": {"HSE06": ["+2", "0"], "HISS": ["+2", "0"], "TASK": ["+2", "0"], "r²SCAN": ["+1", "0"]}}, "charge_transition_levels_eV": {"bare": {"+2/+1": {"HSE06": 4.51, "HISS": 5.09, "TASK": 4.01, "r²SCAN": 3.65}, "+1/0, which are never the lowest together in HSE06": {"HSE06": 5.44, "HISS": 6.2, "TASK": 5.38, "r²SCAN": 4.76}, "+1/−1": {"HSE06": 4.91, "HISS": 5.6, "TASK": 4.73, "r²SCAN": 4.21}, "0/−1, which are never the lowest together in HSE06": {"HSE06": 4.38, "HISS": 4.99, "TASK": 4.07, "r²SCAN": 3.66}, "−1/−2": {"HSE06": 5.08, "HISS": 5.82, "TASK": 4.6, "r²SCAN": 4.25}}, "passivated": {"+2/+1, which are never the lowest together in HSE06": {"HSE06": 0.99, "HISS": 1.39, "TASK": 0.09, "r²SCAN": -0.01}, "+2/0": {"HSE06": 0.89, "HISS": 1.28, "TASK": 0.0, "r²SCAN": 0.08}, "+1/0, which are never the lowest together in HSE06": {"HSE06": 0.8, "HISS": 1.17, "TASK": -0.08, "r²SCAN": 0.17}}}, "agreement_of_the_functionals": {"spread_of_the_binding_energy_at_mid-gap": "1.15 eV, or 16% of HSE06's binding energy", "all_give_the_reaction_with_the_elements_one_sign": true}, "bare_at_mid-gap_in_HSE06": [{"charge": "+2", "net_spin_moment_mu_B": 0, "atoms": [{"atom": "Al123", "bonds_angstrom": {"O188": 1.828, "O100": 1.83, "O50": 1.86, "O116": 1.931, "O201": 2.031}, "iao_charge": 1.27, "iao_charge_in_the_clean_stack": 1.26}, {"atom": "Zr15", "bonds_angstrom": {"O103": 1.975, "O179": 1.991, "O44": 2.006, "O50": 2.091, "O226": 2.244, "O66": 2.79}, "iao_charge": 1.62, "iao_charge_in_the_clean_stack": 1.63}, {"atom": "Zr2", "bonds_angstrom": {"O48": 1.981, "O210": 2.037, "O226": 2.041, "O247": 2.042, "O50": 2.142}, "iao_charge": 1.64, "iao_charge_in_the_clean_stack": 1.62}, {"atom": "Zr17", "bonds_angstrom": {"O197": 2.002, "O201": 2.012, "O85": 2.07, "O210": 2.109, "O81": 2.243, "O93": 2.767}, "iao_charge": 1.71, "iao_charge_in_the_clean_stack": 1.7}, {"atom": "O50", "bonds_angstrom": {"Al123": 1.86, "Zr15": 2.091, "Zr2": 2.142}, "bond_angles_degrees": [101.3, 115.5, 141.8], "iao_charge": -0.84, "iao_charge_in_the_clean_stack": -0.82}, {"atom": "Zr36", "bonds_angstrom": {"O47": 2.044, "O51": 2.069, "O89": 2.091, "O184": 2.105, "O175": 2.11, "O75": 2.226}, "iao_charge": 1.61, "iao_charge_in_the_clean_stack": 1.62}, {"atom": "O237", "bonds_angstrom": {"Zr29": 2.099, "Zr14": 2.25, "Zr9": 2.264}, "bond_angles_degrees": [100.3, 104.9, 135.7], "iao_charge": -0.86, "iao_charge_in_the_clean_stack": -0.89}, {"atom": "Zr40", "bonds_angstrom": {"O90": 1.946, "O104": 2.037, "O89": 2.153, "O179": 2.208, "O47": 2.235, "O226": 2.337, "O111": 2.654}, "iao_charge": 1.61, "iao_charge_in_the_clean_stack": 1.64}], "distances_across_the_defect_angstrom": {"Zr15–Zr2": 3.27, "Al123–Zr2": 3.39, "Al123–Zr15": 3.73}, "new_bonds_angstrom": {"Zr9–O237": 2.26, "Zr22–O53": 2.47, "Zr40–O111": 2.65, "O50–Al123": 1.86}, "broken_bonds_angstrom": {"Zr17–O50": 3.31, "Zr36–O237": 3.09, "Zr40–O50": 4.63, "O86–Al161": 2.73}, "largest_move_of_a_host_atom_angstrom": {"within 5 Å": 2.28, "beyond": 0.54}, "included_correction_for_periodic_images_eV": 0.18}], "passivated_in_HSE06": [{"charge": "+2", "net_spin_moment_mu_B": 0, "atoms": [{"atom": "F251", "bonds_angstrom": {"Al123": 1.855, "Zr15": 2.32, "Zr2": 2.596}, "bond_angles_degrees": [85.9, 106.0, 128.0], "iao_charge": -0.52}, {"atom": "F252", "bonds_angstrom": {"Zr15": 2.027, "Zr31": 2.247}, "bond_angles_degrees": [138.1], "iao_charge": -0.49}, {"atom": "Al123", "bonds_angstrom": {"O188": 1.793, "O100": 1.799, "F251": 1.855, "O201": 1.918, "O116": 1.962}, "iao_charge": 1.32, "iao_charge_in_the_clean_stack": 1.26}, {"atom": "Zr15", "bonds_angstrom": {"O50": 1.995, "F252": 2.027, "O44": 2.035, "O103": 2.108, "O226": 2.227, "F251": 2.32, "O66": 2.496}, "iao_charge": 1.74, "iao_charge_in_the_clean_stack": 1.63}, {"atom": "Zr2", "bonds_angstrom": {"O48": 1.941, "O210": 1.986, "O247": 2.139, "O179": 2.209, "O226": 2.213, "O50": 2.246, "F251": 2.596}, "iao_charge": 1.62, "iao_charge_in_the_clean_stack": 1.62}, {"atom": "Zr7", "bonds_angstrom": {"O102": 2.041, "O249": 2.057, "O84": 2.065, "O207": 2.129, "O109": 2.173, "O193": 2.252, "O114": 2.708}, "iao_charge": 1.56, "iao_charge_in_the_clean_stack": 1.57}, {"atom": "O52", "bonds_angstrom": {"Zr5": 2.111, "Zr9": 2.112, "Zr36": 2.349, "Zr16": 2.372}, "bond_angles_degrees": [94.2, 98.5, 102.6, 105.6, 122.5, 135.8], "iao_charge": -0.82, "iao_charge_in_the_clean_stack": -0.8}, {"atom": "O179", "bonds_angstrom": {"O226": 1.424, "Zr40": 2.197, "Zr2": 2.209}, "bond_angles_degrees": [71.4, 120.0, 158.8], "iao_charge": -0.4, "iao_charge_in_the_clean_stack": -0.76}], "distances_across_the_defect_angstrom": {"Zr15–Zr2": 3.36, "Al123–Zr2": 3.58, "Al123–Zr15": 3.76}, "new_bonds_angstrom": {"Zr2–O179": 2.21, "Zr2–F251": 2.6, "Zr4–O234": 2.46, "Zr15–F251": 2.32, "Zr15–F252": 2.03, "Zr19–O215": 2.29, "Zr31–O99": 2.18, "Zr31–F252": 2.25, "Zr36–O52": 2.35, "Zr40–O111": 2.09, "O115–Al168": 2.1, "Al123–F251": 1.86, "O179–O226": 1.42}, "broken_bonds_angstrom": {"Zr7–O52": 3.52, "Zr15–O179": 3.14, "Zr16–O99": 3.02, "Zr20–O194": 3.0, "Zr31–O179": 5.02, "Zr33–O215": 2.89, "Zr36–O184": 3.2, "Zr40–O50": 3.87, "Zr40–O226": 3.16}, "largest_move_of_a_host_atom_angstrom": {"within 5 Å": 2.91, "beyond": 0.79}, "localised_orbitals": [{"eV": 5.18, "spin": "both", "filling": 0.0, "share_on_the_near_atoms": 0.44, "largest_shares": {"Zr15": 0.27}}], "included_correction_for_periodic_images_eV": 0.01}, {"charge": "+1", "net_spin_moment_mu_B": 1, "atoms": [{"atom": "F251", "bonds_angstrom": {"Al123": 1.793, "Zr15": 2.43, "Zr2": 2.523}, "bond_angles_degrees": [86.0, 93.9, 137.3], "iao_charge": -0.53}, {"atom": "F252", "bonds_angstrom": {"Zr15": 2.092, "Zr31": 2.215}, "bond_angles_degrees": [129.6], "iao_charge": -0.52}, {"atom": "Al123", "bonds_angstrom": {"O188": 1.777, "F251": 1.793, "O100": 1.864, "O201": 1.91, "O116": 2.009}, "iao_charge": 1.3, "iao_charge_in_the_clean_stack": 1.26}, {"atom": "Zr15", "bonds_angstrom": {"O50": 2.058, "O179": 2.076, "O103": 2.079, "F252": 2.092, "O44": 2.098, "O226": 2.228, "F251": 2.43}, "iao_charge": 1.71, "iao_charge_in_the_clean_stack": 1.63}, {"atom": "Zr2", "bonds_angstrom": {"O48": 1.957, "O210": 2.053, "O226": 2.072, "O247": 2.111, "O50": 2.18, "F251": 2.523, "O100": 2.539}, "iao_charge": 1.62, "iao_charge_in_the_clean_stack": 1.62}, {"atom": "O226", "bonds_angstrom": {"Zr2": 2.072, "Zr8": 2.105, "Zr15": 2.228}, "bond_angles_degrees": [96.1, 103.5, 159.9], "iao_charge": -0.53, "iao_charge_in_the_clean_stack": -0.79}, {"atom": "O179", "bonds_angstrom": {"Zr40": 2.057, "Zr15": 2.076, "Zr8": 2.379}, "bond_angles_degrees": [92.4, 129.8, 137.8], "iao_charge": -0.63, "iao_charge_in_the_clean_stack": -0.76}, {"atom": "O66", "bonds_angstrom": {"Al158": 1.778, "Zr29": 2.092, "Zr13": 2.249}, "bond_angles_degrees": [102.3, 112.9, 125.7], "iao_charge": -0.86, "iao_charge_in_the_clean_stack": -0.89}], "distances_across_the_defect_angstrom": {"Al123–Zr2": 3.19, "Zr15–Zr2": 3.38, "Al123–Zr15": 3.94}, "new_bonds_angstrom": {"Zr2–O100": 2.54, "Zr2–F251": 2.52, "Zr8–O179": 2.38, "Zr15–F251": 2.43, "Zr15–F252": 2.09, "Zr31–O99": 2.33, "Zr31–F252": 2.21, "Zr40–O111": 2.16, "Al123–F251": 1.79}, "broken_bonds_angstrom": {"Zr15–O66": 3.02, "Zr31–O179": 3.76, "Zr40–O50": 3.83, "Zr40–O226": 3.79}, "largest_move_of_a_host_atom_angstrom": {"within 5 Å": 1.88, "beyond": 0.24}, "hirshfeld_spins": {"O226": 0.52, "O179": 0.38}, "hyperfine_couplings_MHz": [{"atom": "O226", "isotope": "O-17", "isotropic": -73.8, "principal_values": [-258.5, 17.9, 19.2]}, {"atom": "O179", "isotope": "O-17", "isotropic": -78.9, "principal_values": [-213.3, -11.9, -11.5]}, {"atom": "F251", "isotope": "F-19", "isotropic": 6.9, "principal_values": [-0.4, 0.1, 20.8]}, {"atom": "F252", "isotope": "F-19", "isotropic": 5.2, "principal_values": [-3.0, -1.9, 20.7]}], "localised_orbitals": [{"eV": 2.54, "spin": "down", "filling": 0.0, "share_on_the_near_atoms": 0.87, "largest_shares": {"O226": 0.46, "O179": 0.33}}], "included_correction_for_periodic_images_eV": 0.02}, {"charge": "0", "net_spin_moment_mu_B": 0, "atoms": [{"atom": "F251", "bonds_angstrom": {"Al123": 1.795, "Zr2": 2.339, "Zr15": 2.642}, "bond_angles_degrees": [81.8, 107.5, 134.3], "iao_charge": -0.53}, {"atom": "F252", "bonds_angstrom": {"Zr15": 2.275, "Zr31": 2.371, "Zr29": 2.549}, "bond_angles_degrees": [91.1, 120.4, 147.0], "iao_charge": -0.57}, {"atom": "Al123", "bonds_angstrom": {"O188": 1.782, "F251": 1.795, "O100": 1.814, "O201": 1.91, "O116": 2.026}, "iao_charge": 1.31, "iao_charge_in_the_clean_stack": 1.26}, {"atom": "Zr15", "bonds_angstrom": {"O179": 1.974, "O50": 1.996, "O44": 2.065, "O103": 2.161, "O226": 2.185, "F252": 2.275, "F251": 2.642}, "iao_charge": 1.63, "iao_charge_in_the_clean_stack": 1.63}, {"atom": "Zr2", "bonds_angstrom": {"O48": 1.964, "O226": 1.976, "O210": 2.078, "O247": 2.095, "O50": 2.264, "F251": 2.339}, "iao_charge": 1.62, "iao_charge_in_the_clean_stack": 1.62}, {"atom": "O66", "bonds_angstrom": {"Al158": 1.746, "Zr29": 2.075, "Zr13": 2.225}, "bond_angles_degrees": [101.5, 117.0, 130.6], "iao_charge": -0.85, "iao_charge_in_the_clean_stack": -0.89}, {"atom": "Zr40", "bonds_angstrom": {"O90": 2.008, "O104": 2.037, "O89": 2.135, "O47": 2.135, "O179": 2.148, "O111": 2.176}, "iao_charge": 1.61, "iao_charge_in_the_clean_stack": 1.64}, {"atom": "O50", "bonds_angstrom": {"Zr15": 1.996, "Zr17": 2.085, "Zr2": 2.264}, "bond_angles_degrees": [100.0, 102.5, 151.5], "iao_charge": -0.78, "iao_charge_in_the_clean_stack": -0.82}], "distances_across_the_defect_angstrom": {"Zr15–Zr2": 3.27, "Al123–Zr2": 3.35, "Al123–Zr15": 4.1}, "new_bonds_angstrom": {"Zr2–F251": 2.34, "Zr15–F251": 2.64, "Zr15–F252": 2.28, "Zr29–F252": 2.55, "Zr31–F252": 2.37, "Zr40–O111": 2.18, "Al123–F251": 1.79}, "broken_bonds_angstrom": {"Zr15–O66": 3.1, "Zr40–O50": 3.69, "Zr40–O226": 3.37}, "largest_move_of_a_host_atom_angstrom": {"within 5 Å": 1.0, "beyond": 0.19}, "included_correction_for_periodic_images_eV": 0.0, "near_atoms_angstrom": {"Zr15": [-0.06, -0.45, -1.13], "O50": [0.1, 1.45, -0.53], "F251": [0.97, -0.05, 1.27], "O44": [-1.37, -1.93, -0.54], "O226": [2.05, 0.11, -1.31], "Zr2": [2.28, 1.49, 0.08], "O201": [-1.12, 1.63, 1.96], "O245": [-1.53, -1.03, 2.13], "O66": [-2.82, 0.25, 0.1], "O103": [1.03, -2.31, -1.35], "Al123": [0.39, 0.77, 2.76], "F252": [-1.96, 0.02, -2.28], "Al158": [-2.48, 0.44, 1.8], "O179": [0.21, -0.54, -3.08], "Zr17": [-0.67, 3.13, 0.42], "O210": [1.42, 3.37, 0.26], "O100": [1.34, 2.32, 2.89], "Zr13": [-3.6, -1.73, -0.55], "O116": [2.11, 0.01, 3.53], "O247": [3.92, 0.68, 1.1], "O188": [-0.33, -0.05, 4.16], "Zr29": [-3.75, 1.52, -1.25], "Zr40": [0.67, 1.25, -4.17], "Zr31": [-1.44, -1.62, -3.91], "O48": [3.5, 2.62, -0.95], "O47": [-1.19, 2.25, -3.81], "O104": [1.54, 2.86, -3.27], "O216": [-3.24, -2.19, -2.79], "O118": [-4.68, -0.31, -1.65], "O89": [-0.78, 0.1, -5.22], "O90": [1.95, 0.03, -5.12], "O237": [-4.0, 1.5, -3.6], "O51": [-3.08, -0.7, -4.84], "O111": [1.15, 2.45, -5.93]}}], "higher_forms_with_the_passivant": {"charge +1": {"r²SCAN": [{"eV_higher": 0.14, "net_spin_moment_mu_B": 1, "new_bonds_angstrom": {"Zr2–O100": 2.75, "Zr2–F251": 2.23, "Zr15–F251": 2.16, "O115–Al126": 2.11, "Al123–F252": 1.74, "Al157–F252": 1.94}, "broken_bonds_angstrom": {"Zr40–O50": 3.43, "O96–Al146": 2.57, "O116–Al123": 2.92}}]}, "charge 0": {"r²SCAN": [{"eV_higher": 0.27, "net_spin_moment_mu_B": 0, "new_bonds_angstrom": {"Zr2–F251": 2.18, "Zr15–F251": 2.69, "Zr15–F252": 2.07, "Zr19–O215": 2.61, "Zr40–O111": 2.59, "Al123–F251": 1.78, "Al156–F252": 1.88}, "broken_bonds_angstrom": {"Zr40–O50": 3.18}}, {"eV_higher": 0.33, "net_spin_moment_mu_B": 0, "new_bonds_angstrom": {"Zr2–O100": 2.77, "Zr2–F251": 2.42, "Zr8–O179": 2.42, "Zr15–F251": 2.6, "Zr15–F252": 2.17, "Zr31–O99": 2.49, "Zr31–F252": 2.24, "Zr40–O111": 2.24, "Al123–F251": 1.77}, "broken_bonds_angstrom": {"Zr15–O66": 3.1, "Zr31–O179": 3.25, "Zr40–O50": 3.73, "Zr40–O226": 3.74}}, {"eV_higher": 0.39, "net_spin_moment_mu_B": 0, "new_bonds_angstrom": {"Zr2–F251": 2.44, "Zr2–F252": 2.33, "Zr8–F252": 2.16, "Zr15–F251": 2.46, "Zr40–O111": 2.63, "Al123–F251": 1.83, "Al131–F252": 2.03}, "broken_bonds_angstrom": {"Zr40–O50": 3.25}}, {"eV_higher": 0.75, "net_spin_moment_mu_B": 0, "new_bonds_angstrom": {"Zr2–F251": 2.39, "Zr2–F252": 2.1, "Zr15–F251": 2.37, "Al123–F251": 1.9, "Al152–F252": 1.96}, "broken_bonds_angstrom": {"Zr40–O50": 3.13}}]}}, "run_times": ["r²SCAN relaxation in our DFT code, 12 runs (249 to 250 atoms): 46 to 2,035 s each on 16 vCPUs (AMD EPYC, Intel Xeon).", "search of the defect's forms with the learned potential PET-MAD, 4 runs (249 to 251 atoms): 261 to 428 s each on 16 vCPUs (AMD EPYC).", "r²SCAN single point with a search for lower states in our DFT code, 7 runs (249 to 250 atoms): 138 to 1,437 s each on 16 vCPUs (AMD EPYC, Intel Xeon).", "r²SCAN rough single points on the proposed forms in our DFT code, 5 runs (249 to 251 atoms): 27 to 120 s each on 16 vCPUs (AMD EPYC, Intel Xeon).", "relaxations with a learned potential, and not DFT, 15 runs (249 to 251 atoms): 7 to 14 s each on one shared H100.", "HSE06 relaxation in our DFT code (250 atoms): 357 s on 16 vCPUs (AMD EPYC).", "HSE06 single point with a search for lower states in our DFT code (250 atoms): 613 s on 32 vCPUs (AMD EPYC).", "HSE06 relaxation in our DFT code, 10 runs (249 to 251 atoms): 17 to 46 s each on one H100.", "HSE06 single point with a search for lower states in our DFT code, 8 runs (249 to 251 atoms): 39 to 215 s each on one H100.", "HISS single point with a search for lower states in our DFT code, 8 runs (249 to 251 atoms): 51 to 119 s each on one H100.", "HISS single point with a search for lower states in our DFT code (250 atoms): 638 s on 32 vCPUs (AMD EPYC).", "TASK single point with a search for lower states in our DFT code, 8 runs (249 to 251 atoms): 14 to 34 s each on one H100.", "TASK single point with a search for lower states in our DFT code (250 atoms): 159 s on 16 vCPUs (AMD EPYC).", "r²SCAN relaxation in our DFT code, 25 runs (250 to 251 atoms): 11 to 29 s each on one H100.", "r²SCAN single point with a search for lower states in our DFT code, 3 runs (251 atoms): 13 to 16 s each on one H100."]}